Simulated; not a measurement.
{"formula": "LaMg2TaN4", "space_group": "Pmn2_1", "property": "Seebeck coefficient against doping and temperature", "of": {"carriers": "electrons"}, "method": {"name": "Boltzmann equation at a constant relaxation time, on r²SCAN's bands with spin–orbit coupling", "program": "The DFT code and BoltzTraP2 26.3.1", "known_error": "In our only tests with gaps over 1 eV in r²SCAN, on three oxides and TiCoSb, whose gaps reach 2.2 eV, it fell short of all 14 measured coefficients, typically by a third."}, "notes": ["BoltzTraP2 interpolated the bands from 203 k-points that symmetry leaves distinct, and misses further points near the edges by about 1 meV.", "Each mass is that of one parabolic band with as many electrons and the same conductivity or Seebeck coefficient.", "The values without an axis are for grains of all orientations side by side.", "While one sign of carrier conducts, the coefficient depends on how the relaxation time changes with energy, and not on its length. The second set of values has scattering in proportion to the density of states, which in doped crystals missed measurements by more, nearly always falling short, and sometimes had the wrong sign.", "Doping only moves the Fermi level in the static crystal's bands, which is crude at 10²¹ per cm³. Phonon drag and polarons are left out, and whether the crystal can be so doped or so heated isn't calculated.", "The remaining notes are on the crystal's structure and ground state.", "The gap in r²SCAN is typically 20 to 30% too narrow, by our tests."], "caution": "Some of these results are doubtful; see the notes after them.", "values": {"net_doping_per_cm3": [1e+18, 1e+19, 1e+20, 1e+21], "seebeck_coefficient_microvolt_per_K": {"300 K": [-423, -230, -78, -27], "600 K": [-512, -316, -138, -55], "900 K": [-568, -371, -186, -82]}, "seebeck_coefficient_with_scattering_by_density_of_states_microvolt_per_K": {"300 K": [-373, -186, -50, 57], "600 K": [-462, -267, -95, 45], "900 K": [-512, -315, -129, 26]}, "seebeck_coefficient_by_axis_microvolt_per_K": {"a": {"300 K": [-422, -230, -77, -19], "600 K": [-511, -315, -137, -39], "900 K": [-565, -368, -182, -60]}, "b": {"300 K": [-424, -231, -78, 9], "600 K": [-512, -316, -135, -7], "900 K": [-560, -363, -174, -28]}, "c": {"300 K": [-423, -231, -79, -56], "600 K": [-515, -319, -142, -97], "900 K": [-581, -384, -204, -129]}}, "conductivity_over_relaxation_time_1e18_per_ohm_m_s": {"300 K": [0.049, 0.49, 4.7, 28], "600 K": [0.047, 0.47, 4.5, 27], "900 K": [0.044, 0.43, 4.1, 25]}, "conductivity_over_relaxation_time_by_axis_1e18_per_ohm_m_s": {"a": {"300 K": [0.065, 0.64, 6.1, 36], "600 K": [0.062, 0.61, 5.9, 33], "900 K": [0.057, 0.57, 5.3, 30]}, "b": {"300 K": [0.042, 0.42, 4.0, 17], "600 K": [0.04, 0.4, 3.9, 17], "900 K": [0.037, 0.37, 3.5, 15]}, "c": {"300 K": [0.04, 0.4, 3.9, 31], "600 K": [0.039, 0.39, 3.8, 31], "900 K": [0.037, 0.37, 3.6, 31]}}, "fermi_level_above_the_conduction_band_bottom_eV": {"300 K": [-0.06, 0.01, 0.13, 0.49], "600 K": [-0.18, -0.05, 0.11, 0.45], "900 K": [-0.32, -0.14, 0.07, 0.41]}, "conductivity_mass_in_electron_masses": {"300 K": [0.58, 0.58, 0.6, 1.0], "600 K": [0.6, 0.6, 0.63, 1.0], "900 K": [0.65, 0.65, 0.68, 1.1]}, "seebeck_mass_in_electron_masses": {"300 K": [0.58, 0.58, 0.58, 0.9], "600 K": [0.58, 0.58, 0.58, 0.93], "900 K": [0.6, 0.6, 0.61, 0.95]}, "highest_power_factor_over_relaxation_time_1e10_W_per_m_K2_s": {"300 K": 3.2, "600 K": 8.5, "900 K": 17}, "doping_at_that_power_factor_per_cm3": {"300 K": 4e+19, "600 K": 1e+20, "900 K": 1e+21}, "seebeck_coefficient_at_that_power_factor_microvolt_per_K": {"300 K": -132, "600 K": -140, "900 K": -82}, "with_a_coefficient_of_at_least_100_microvolt_per_K": {"highest_power_factor_over_relaxation_time_1e10_W_per_m_K2_s": {"900 K": 15}, "doping_at_that_power_factor_per_cm3": {"900 K": 2e+20}, "seebeck_coefficient_at_that_power_factor_microvolt_per_K": {"900 K": -135}}, "gap_of_these_bands_eV": 2.76}, "structure": {"cell": {"a": 7.399, "b": 5.925, "c": 5.478}, "sites": [["La", "2a", 0, 0.1785, 0], ["Mg", "4b", 0.2493, 0.3316, 0.4849], ["Ta", "2a", 0, 0.8061, 0.4801], ["N", "2a", 0, 0.1348, 0.5342], ["N", "2a", 0, 0.7853, 0.1264], ["N", "4b", 0.2159, 0.6612, 0.6066]], "relaxed_in": "r²SCAN", "starting_structure": "a calculated one from the Alexandria database"}, "ground_state": {"method": "r²SCAN", "program": "dft", "energy_above_hull_meV_per_atom": 15, "magnetic_order": "none"}, "notes_on_the_results": {"notes": ["The bands have a gap of 2.76 eV, against a gap of 2.77 eV without spin–orbit coupling. r²SCAN puts empty f bands too low and filled ones too high, so these results would be unreliable if the narrow f bands of La lay near a band edge, which this calculation doesn't tell.", "Within 0.3 eV of their bottom, the conduction bands have minima at Γ (one valley).", "The highest power factor is sought among the dopings of 10¹⁷ to 10²¹ per cm³ that give the coefficient the carriers' own sign, and leave the Fermi level within 0.5 eV of the gap. At 900 K it is still rising at one of those limits. At 900 K its coefficient is under 100 μV/K in size, so the carriers' own conduction of heat would leave a poor thermoelectric."]}, "run_times": {"this_property": ["r²SCAN+SOC single point with band energies, 3 runs (16 atoms, 36 k-points): from 43 s (bands at 39 k-points) to 70 s (bands at 92 k-points) on 16 vCPUs, summing to 2.6 min.", "BoltzTraP2, band interpolation and Boltzmann transport (16 atoms, 26 bands, 203 irreducible k-points): 9 s on 4 vCPUs (AMD EPYC).", "BoltzTraP2, band interpolation and search for valleys (16 atoms, 26 bands, 203 irreducible k-points): 4 s on 4 vCPUs (AMD EPYC).", "Together these used 43 vCPU-minutes."]}}